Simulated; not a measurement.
{"formula": "LiInTe2", "space_group": "I-42d", "property": "the band gap in LAK, TASK, mTASK or HLE17, semilocal stand-ins for a hybrid", "method": {"name": "a meta-GGA made for gaps, starting from the crystal as relaxed in r²SCAN+rVV10", "program": "VASP 6.6.1", "settings": {"functional": "mTASK"}, "run_in": "mTASK", "in_general": "Each meta-GGA is self-consistent on the ground state's structure and magnetic order, without spin–orbit coupling. Against measured gaps, our mean signed errors for s–p semiconductors and for insulators over 4.5 eV were: TASK +0.1 and −0.5 eV, mTASK +0.4 and +0.5, LAK −0.2 and −2.4, HLE17 −0.3 and −1.7, and r²SCAN −0.6 and −2.5. All were low for oxides with empty d shells, and TASK averaged −0.7 in oxides and fluorides. VASP gives the levels, and our own scripts find the band edges. Any check in GPAW calls Libxc through a wrapper of our own for LAK and HLE17, and makes some of its PAW files afresh."}, "structure": {"cell": {"a": 6.441, "c": 12.598}, "sites": [["Li", "4a", 0, 0, 0], ["In", "4b", 0, 0, 0.5], ["Te", "8d", 0.2422, 0.25, 0.125]], "relaxed_in": "r²SCAN+rVV10", "starting_structure": "a calculated one from the Materials Project"}, "values": {"band_gap_in_mTASK_in_eV": 3.0, "excess_of_the_least_direct_gap_over_the_band_gap_in_mTASK_in_eV": 0}, "notes_on_the_results": {"notes": ["Band gap in mTASK, by VASP, on the structure that r²SCAN+rVV10 gave: 3.00 eV, direct, at Γ.", "Band gap in r²SCAN+rVV10 itself, by our DFT code in the ground state: 1.93 eV, direct, at Γ."]}, "run_times": {"this_calculation": ["VASP, mTASK ground state and band-edge search (8 atoms, 32 k-points): 5.6 min on 16 vCPUs (AMD EPYC)."]}}